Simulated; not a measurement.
{"formula": "RbK3Na2As2", "space_group": "P3m1", "property": "Bader charges", "method": {"name": "r²SCAN+rVV10, with Bader's analysis of the density", "program": "our DFT code", "known_error": "In our tests on over 100 crystals, our DFT code's and VASP's mean charges of an element differed by 0.01 e in the median, and by about 0.3 e at most, in perchlorates, where our DFT code's match a calculation with all the electrons."}, "notes": ["A Bader charge is not an oxidation state: in a salt it's usually smaller, and in an alloy it also counts how the atoms share the space.", "Our own script averages the atoms' charges, and gives any maximum of the density on a bond between two like atoms of a non-metal or metalloid to those atoms."], "caution": "The crystal's structure or ground state is in some doubt; see the notes after the results.", "values": {"mean_charges_e": {"Rb": 0.65, "K": 0.7, "Na": 0.75, "As": -2.13}, "mean_basin_volumes_Å3": {"Rb": 32.0, "K": 24.8, "Na": 13.6, "As": 63.2}}, "structure": {"cell": {"a": 5.318, "c": 10.624}, "sites": [["Rb", "1a", 0, 0, 0], ["K", "1a", 0, 0, 0.3307], ["K", "1b", "1/3", "2/3", 0.498], ["K", "1b", "1/3", "2/3", 0.8243], ["Na", "1c", "2/3", "1/3", 0.1746], ["Na", "1c", "2/3", "1/3", 0.6577], ["As", "1a", 0, 0, 0.66], ["As", "1b", "1/3", "2/3", 0.1708]], "relaxed_in": "r²SCAN+rVV10", "starting_structure": "a calculated one from the Open Quantum Materials Database"}, "ground_state": {"method": "r²SCAN+rVV10", "program": "our DFT code", "energy_above_hull_meV_per_atom": 3, "magnetic_order": "none"}, "notes_on_the_results": {"notes": ["The remaining notes are on the crystal's structure and ground state.", "At its size, the gap in r²SCAN+rVV10 is typically 20 to 40% too narrow, by our tests, and can be under half the real one."]}, "run_times": {"this_property": ["Our DFT code, r²SCAN+rVV10 single point with Bader charges (8 atoms, 196 k-points): 39 s on 4 vCPUs (Intel Xeon)."]}}